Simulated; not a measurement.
{"material": "amorphous SiO₂/largely crystalline HfO₂ with an oxide layer of 50% Lu and 50% Sc", "family": "dipole layers between amorphous silica and largely crystalline hafnia", "design": {"dopant": "Sc", "codopant": "Lu", "share": 50}, "added_cations_1e14_per_cm2": {"Lu": 3.63, "Sc": 3.63}, "method": "Learned potentials made this structure. NEP89 quenched the two films, and PET-MAD relaxed them, and then, with every mass set to 25 u, melted the middle of the stack at 5000 K, held it at 3200 K for 4.5 ps, cooled it to 1400 K in 9 ps and then to 100 K, and relaxed it. r²SCAN at 500 eV (PAW, Γ point, dipole correction) then relaxed it for up to 12 steps, towards 0.12 eV/Å. Atoms tagged 0 stayed where the potentials put them, and those tagged 2 moved as one body. The undoped stacks' and crystalline oxides' values were calculated beforehand in the DFT code, with the same PAW files. A threshold shift is the vacuum step of a blank, which is the same stack with a layer of HfO₂, less this stack's.", "check_against_measurements": "This method missed its check: for six elements, differences between mean shifts were 0.32 V off, where 0.25 was allowed and predicting no change gives 0.44. That supports a large change's direction, and not its size. The other quantities are unchecked. No measured shift was compared for Lu. Measured with Sc alone, in other stacks: −0.05 V for a whole film of its oxide, with fixed charge taken out (Adachi et al., ECS Transactions 11(4), 157, 2007).", "limits": "There is no silicon channel, gate metal or fixed charge, and the layer was put at the interface by hand. The potentials have no explicit long-range electrostatics. PET-MAD's energies favour large dipoles more than r²SCAN's do, so it probably exaggerates differences between layers. The slab's free faces can set its gap. The melt's height is fixed by an assumed volume for each oxide, which the added thickness mostly repeats.", "note": "This is one small glass. Its step scatters from glass to glass by 0.6 to 1.2 V, depending on the layer, so only the mean of many is a prediction. A state's shares are as the DFT code divides it among the atoms, and another division would give other shares.", "zero_of_the_shifts": "The blank only adds HfO₂ to HfO₂, which should shift nothing, yet its vacuum step lies 0.26 ± 0.05 V from that of the stack with no layer, for an unknown cause. So the zero of these shifts is unsure by about that much, and those from the blank were mostly more negative than the measured ones. This layer's mean shift is negative from the blank and positive from the stack with no layer, so the calculation doesn't show which way it moves a threshold.", "threshold_shift_of_all_cells_V": {"mean": -0.151, "standard_error": 0.079, "cells": 128, "mean_from_the_stack_with_no_layer": 0.113}, "r2SCAN": {"vacuum_step_hafnia_less_silica_eV": -0.561, "slab_gap_eV": 4.185, "highest_filled_state_shares": {"O": 0.87, "Si": 0.0, "Hf": 0.01, "Sc": 0.02, "Lu": 0.09}, "lowest_empty_state_shares": {"O": 0.46, "Si": 0.02, "Hf": 0.32, "Sc": 0.17, "Lu": 0.03}, "threshold_shift_V": -1.129, "largest_force_left_eV_per_angstrom": 0.119, "dopants": {"Lu": {"effective_coordination_number": 5.4, "oxygen_bond_angstrom": 2.203, "share_of_its_oxygens_on_Si": 0.18, "share_of_its_oxygens_on_Hf": 0.91}, "Sc": {"effective_coordination_number": 4.57, "oxygen_bond_angstrom": 2.067, "share_of_its_oxygens_on_Si": 0.35, "share_of_its_oxygens_on_Hf": 0.82}}, "Si_O_Si_bridges": 43, "oxygens_on_one_Si": 10, "O_O_bonds": 0}, "structure_from_the_learned_potentials": {"cell_angstrom": [10.5, 10.5, 29.0], "elements": "O O O O O O O O O Si O O Si Si O Si Si Si O O O O O O O Si O O O O O Si O O O O O O O O O O Si Si Si O Si O O O Si O O O Si Si O O Si Si Si O Si O Si Si O O Si O Si Si O Hf O O O O O O O Hf Hf O O O Hf Hf O Hf O O O Hf Hf O Hf O O O Hf O O O O O O Hf O O O O Hf O O Hf O Hf Hf O O O O Hf O Hf O O O O O Hf O Hf Hf O Hf Hf O Hf O Hf O O O O O O O Sc Sc O Sc Lu O Lu O O Lu O O Sc O Lu", "tags": "10010001001010111010110111011000110111100011001000000010111011111011000022212112122111212112221111111212121121222111112212211211122222122122212211111111111111111111", "positions_angstrom": [[1.138, 2.22, 10.536], [7.977, 2.748, 7.022], [0.426, 9.484, 7.604], [10.317, 1.652, 12.945], [2.584, 2.646, 5.894], [4.185, 0.449, 6.356], [9.515, 9.741, 5.418], [1.659, 5.453, 10.068], [2.039, 4.202, 7.921], [7.746, 1.691, 8.217], [8.227, 0.503, 12.052], [6.371, 1.012, 7.761], [2.151, 1.252, 9.659], [0.568, 9.525, 5.978], [8.759, 10.48, 14.626], [5.43, 5.679, 9.72], [1.423, 6.419, 11.331], [9.56, 9.828, 8.392], [6.916, 9.817, 10.158], [1.297, 8.131, 5.48], [8.561, 5.962, 10.38], [3.7, 1.5, 10.097], [8.597, 4.931, 5.78], [0.561, 9.646, 12.421], [7.514, 1.921, 9.831], [0.389, 2.82, 11.875], [0.085, 3.268, 6.392], [7.931, 5.447, 16.036], [5.814, 7.298, 9.825], [8.351, 9.051, 7.636], [9.152, 0.88, 8.222], [5.559, 10.349, 7.013], [9.621, 3.72, 11.373], [7.847, 2.281, 13.972], [2.138, 6.81, 7.656], [1.768, 10.269, 10.144], [9.795, 9.454, 9.95], [5.776, 1.209, 11.714], [0.079, 6.012, 12.214], [9.245, 4.48, 8.364], [2.243, 1.184, 8.047], [7.773, 6.522, 7.731], [9.141, 5.24, 11.727], [4.224, 5.805, 12.562], [9.147, 3.828, 6.856], [1.614, 5.299, 5.598], [4.262, 0.609, 11.331], [8.038, 7.598, 5.395], [1.598, 0.23, 5.645], [6.657, 4.666, 8.991], [1.607, 3.85, 6.402], [4.051, 5.562, 8.914], [10.165, 6.702, 6.76], [6.602, 9.758, 5.874], [7.153, 0.748, 10.9], [1.216, 6.734, 6.321], [2.198, 0.323, 17.771], [4.032, 2.269, 15.485], [5.596, 8.928, 9.761], [2.69, 1.112, 6.477], [8.763, 0.106, 16.289], [5.069, 7.032, 13.191], [0.656, 9.34, 10.868], [4.508, 9.536, 10.857], [8.818, 1.101, 13.431], [8.066, 5.465, 8.912], [5.038, 5.242, 11.242], [7.561, 0.012, 17.451], [8.619, 6.443, 6.359], [5.19, 9.317, 8.245], [2.451, 5.576, 8.669], [8.099, 9.102, 6.025], [5.706, 3.88, 21.788], [4.237, 7.381, 23.175], [2.941, 2.134, 23.55], [1.56, 1.092, 15.467], [5.383, 9.13, 23.601], [4.735, 6.819, 18.648], [1.517, 3.659, 17.842], [8.236, 3.882, 21.598], [7.232, 7.807, 14.952], [6.823, 5.63, 22.079], [1.572, 2.133, 22.075], [1.816, 2.073, 19.974], [9.621, 6.604, 18.093], [4.292, 9.248, 19.614], [1.574, 9.132, 22.073], [0.714, 5.014, 14.316], [0.134, 2.13, 23.602], [3.251, 0.468, 19.532], [2.247, 5.066, 15.562], [2.942, 9.135, 23.548], [2.94, 5.636, 23.549], [4.236, 0.38, 23.178], [5.785, 2.319, 18.477], [1.833, 7.676, 17.899], [2.825, 3.722, 19.421], [4.81, 0.709, 17.849], [3.411, 0.942, 12.636], [2.664, 6.271, 12.362], [8.34, 7.356, 19.498], [2.986, 7.382, 21.591], [7.084, 3.593, 17.581], [5.381, 5.63, 23.601], [7.055, 5.767, 19.794], [8.191, 5.633, 23.554], [4.311, 2.286, 19.822], [3.51, 0.326, 16.077], [0.456, 3.883, 21.789], [10.098, 3.874, 15.383], [0.457, 7.383, 21.788], [0.135, 9.132, 23.601], [9.487, 7.382, 23.181], [5.211, 5.911, 16.07], [7.104, 1.757, 19.823], [4.108, 4.269, 15.699], [3.059, 9.612, 14.512], [3.091, 7.557, 19.465], [4.235, 3.88, 23.179], [8.237, 0.382, 21.596], [1.823, 9.274, 19.979], [8.193, 2.134, 23.556], [8.238, 7.381, 21.596], [8.128, 3.412, 15.786], [2.1, 5.634, 19.757], [6.824, 2.132, 22.081], [7.232, 7.464, 17.727], [7.123, 9.11, 19.9], [4.482, 4.051, 17.936], [2.986, 0.382, 21.592], [5.708, 0.382, 21.788], [9.489, 0.381, 23.179], [0.458, 0.382, 21.785], [1.572, 5.634, 22.075], [6.16, 5.62, 17.884], [5.383, 2.131, 23.605], [6.824, 9.132, 22.078], [8.491, 0.213, 19.492], [5.71, 7.381, 21.787], [9.486, 3.881, 23.182], [8.192, 9.134, 23.553], [8.759, 7.328, 16.189], [2.984, 3.882, 21.594], [0.134, 5.632, 23.603], [1.243, 7.845, 10.671], [10.167, 0.761, 18.566], [10.482, 6.577, 15.442], [9.208, 1.69, 16.426], [1.308, 3.706, 12.847], [0.618, 9.352, 18.33], [5.524, 1.997, 13.958], [5.566, 0.294, 14.741], [0.729, 1.881, 17.146], [0.98, 5.813, 17.411], [4.332, 4.612, 13.648], [5.76, 9.088, 18.104], [6.193, 3.658, 15.043], [9.608, 8.968, 19.593], [5.162, 8.737, 14.573], [9.656, 9.262, 16.644], [8.206, 5.323, 12.994], [1.732, 0.251, 13.612], [4.471, 8.991, 16.497], [6.593, 5.816, 14.296]]}, "structure_after_r2SCAN": {"cell_angstrom": [10.5, 10.5, 29.0], "elements": "O O O O O O O O O Si O O Si Si O Si Si Si O O O O O O O Si O O O O O Si O O O O O O O O O O Si Si Si O Si O O O Si O O O Si Si O O Si Si Si O Si O Si Si O O Si O Si Si O Hf O O O O O O O Hf Hf O O O Hf Hf O Hf O O O Hf Hf O Hf O O O Hf O O O O O O Hf O O O O Hf O O Hf O Hf Hf O O O O Hf O Hf O O O O O Hf O Hf Hf O Hf Hf O Hf O Hf O O O O O O O Sc Sc O Sc Lu O Lu O O Lu O O Sc O Lu", "tags": "10010001001010111010110111011000110111100011001000000010111011111011000022212112122111212112221111111212121121222111112212211211122222122122212211111111111111111111", "positions_angstrom": [[1.353, 2.301, 10.426], [7.977, 2.748, 7.022], [0.426, 9.484, 7.604], [10.552, 1.598, 12.744], [2.584, 2.646, 5.894], [4.185, 0.449, 6.356], [9.515, 9.741, 5.418], [1.7, 5.42, 10.072], [2.039, 4.202, 7.921], [7.746, 1.691, 8.217], [8.344, 0.501, 11.943], [6.371, 1.012, 7.761], [2.273, 1.222, 9.642], [0.568, 9.525, 5.978], [9.056, 10.479, 14.438], [5.443, 5.664, 9.688], [1.565, 6.418, 11.312], [9.56, 9.828, 8.392], [6.972, 9.812, 10.106], [1.297, 8.131, 5.48], [8.596, 5.921, 10.388], [3.859, 1.38, 9.973], [8.597, 4.931, 5.78], [0.59, 9.498, 12.397], [7.524, 1.949, 9.816], [0.605, 2.83, 11.769], [0.085, 3.268, 6.392], [8.312, 5.547, 15.876], [5.851, 7.279, 9.798], [8.351, 9.051, 7.636], [9.152, 0.88, 8.222], [5.559, 10.349, 7.013], [9.826, 3.703, 11.247], [8.189, 2.331, 13.828], [2.138, 6.81, 7.656], [1.791, 10.284, 10.152], [9.852, 9.376, 9.923], [5.847, 1.193, 11.686], [0.202, 6.032, 12.141], [9.245, 4.48, 8.364], [2.243, 1.184, 8.047], [7.773, 6.522, 7.731], [9.309, 5.181, 11.672], [4.39, 5.711, 12.554], [9.147, 3.828, 6.856], [1.614, 5.299, 5.598], [4.344, 0.575, 11.294], [8.038, 7.598, 5.395], [1.598, 0.23, 5.645], [6.657, 4.666, 8.991], [1.607, 3.85, 6.402], [4.051, 5.562, 8.914], [10.165, 6.702, 6.76], [6.602, 9.758, 5.874], [7.207, 0.741, 10.858], [1.216, 6.734, 6.321], [2.761, 0.358, 17.494], [4.379, 2.333, 15.311], [5.648, 8.907, 9.744], [2.69, 1.112, 6.477], [9.278, 0.198, 16.064], [5.258, 6.968, 13.067], [0.723, 9.284, 10.835], [4.604, 9.481, 10.889], [9.064, 1.098, 13.256], [8.066, 5.465, 8.912], [5.085, 5.163, 11.182], [8.086, 0.178, 17.228], [8.619, 6.443, 6.359], [5.19, 9.317, 8.245], [2.451, 5.576, 8.669], [8.099, 9.102, 6.025], [6.397, 3.904, 21.476], [4.927, 7.405, 22.864], [3.632, 2.158, 23.238], [1.963, 1.063, 15.246], [6.074, 9.154, 23.289], [5.381, 6.842, 18.428], [2.621, 3.706, 17.321], [8.927, 3.906, 21.286], [7.592, 7.821, 14.654], [7.514, 5.654, 21.767], [2.263, 2.157, 21.764], [2.472, 2.158, 19.61], [10.195, 6.678, 17.748], [4.909, 9.271, 19.325], [2.264, 9.156, 21.761], [1.152, 5.138, 14.164], [0.825, 2.154, 23.29], [3.88, 0.488, 19.21], [2.716, 5.358, 15.313], [3.633, 9.159, 23.236], [3.631, 5.66, 23.237], [4.927, 0.404, 22.866], [6.468, 2.272, 18.187], [2.428, 7.697, 17.595], [3.596, 3.74, 19.159], [5.371, 0.729, 17.543], [3.349, 0.922, 12.464], [2.788, 6.166, 12.384], [8.964, 7.42, 19.184], [3.677, 7.406, 21.279], [7.843, 3.572, 17.413], [6.072, 5.654, 23.289], [7.729, 5.801, 19.489], [8.882, 5.657, 23.243], [5.011, 2.244, 19.567], [4.003, 0.334, 15.771], [1.147, 3.907, 21.477], [10.694, 4.082, 15.523], [1.148, 7.407, 21.476], [0.826, 9.156, 23.289], [10.178, 7.406, 22.869], [5.566, 5.916, 15.96], [7.756, 1.784, 19.569], [4.385, 4.286, 15.783], [3.409, 9.526, 14.315], [3.723, 7.578, 19.156], [4.926, 3.904, 22.867], [8.927, 0.406, 21.284], [2.452, 9.303, 19.659], [8.884, 2.158, 23.244], [8.929, 7.405, 21.285], [8.663, 3.507, 15.591], [2.706, 5.633, 19.418], [7.515, 2.156, 21.769], [7.81, 7.553, 17.453], [7.76, 9.157, 19.597], [5.268, 4.049, 17.807], [3.677, 0.406, 21.28], [6.399, 0.406, 21.477], [10.18, 0.405, 22.868], [1.148, 0.406, 21.473], [2.262, 5.658, 21.763], [6.818, 5.624, 17.614], [6.074, 2.155, 23.294], [7.515, 9.156, 21.766], [9.127, 0.248, 19.218], [6.401, 7.405, 21.476], [10.177, 3.905, 22.87], [8.883, 9.158, 23.242], [9.192, 7.44, 15.84], [3.675, 3.906, 21.282], [0.824, 5.656, 23.291], [1.458, 7.841, 10.63], [10.752, 0.828, 18.226], [10.859, 6.757, 15.014], [9.789, 1.756, 16.075], [1.495, 3.719, 12.75], [1.238, 9.384, 18.006], [5.89, 2.213, 13.883], [5.813, 0.379, 14.452], [1.32, 1.972, 16.861], [1.552, 5.842, 17.207], [4.682, 4.518, 13.613], [6.336, 9.121, 17.806], [6.592, 3.673, 15.098], [10.254, 9.018, 19.291], [5.558, 8.767, 14.277], [10.14, 9.333, 16.384], [8.443, 5.134, 12.992], [1.915, 0.028, 13.532], [4.999, 9.012, 16.225], [6.824, 5.799, 14.201]]}, "run_times": ["melt and quench of 2 cells with the learned potential PET-MAD, 64 runs (164 atoms): 2,068 to 5,318 s each on 4 vCPUs (AMD EPYC, Intel Xeon).", "r²SCAN relaxation, 128 runs (164 atoms): 130 to 958 s each on 16 vCPUs (AMD EPYC, Intel Xeon).", "HSE06 single point, 4 runs (164 atoms): 495 to 709 s each on 16 vCPUs (AMD EPYC)."]}